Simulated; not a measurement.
{"formula": "MnSc2S4", "space_group": "Fd-3m", "property": "surface energy and band edges", "of": {"face": "(1 0 0)", "terminations": ["half a plane of Mn, with Sc2S4 at 1.33 Å beneath it as cut", "half a plane of Mn, with Sc2S4 at 1.33 Å beneath it as cut"]}, "method": {"name": "r²SCAN on a slab, with HSE06 for the band edges that are marked so", "program": "dft", "known_error": "Magnets with a gap are untested, and on ten faces of other crystals ionisation energies were on average 0.8 eV too low in r²SCAN and 0.4 eV off in HSE06, and up to 1.7 and 1.1 too low."}, "notes": ["The slab was started in the crystal's magnetic order, and no other was tried at the face.", "The band edges are the crystal's own, and leave out the face's states in the gap, which either side may hold.", "The moments are sizes, for each element's outermost atoms, however deep those lie. Each is within a sphere whose radius is about 0.4 of its atom's shortest bond, so a change in that bond at the face changes the value by that alone.", "The cut leaves half of one plane on each side, and a face that ends in a whole plane can have very different values.", "The cut breaks 7.1 Sc–S (2.58 Å) and 3.6 Mn–S (2.42 Å) bonds per nm², for the two new faces together.", "The slab's two sides end in the same planes, but their atoms may lie differently, so its energy and stress are their means, and any pair of numbers has one for each.", "The slab's atoms weren't shaken in DFT, so any distortion that orders the orbitals at the face may have been missed. In our tests with a U on six faces whose ions have a choice of orbitals, shaking lowered two surface energies, by 12 and 23%.", "The slab is bare and stoichiometric. A learned potential (PET-OMat) chose its cut and starting positions, from which r²SCAN relaxed it, with its middle held. A reconstruction may have been missed.", "The remaining notes are on the crystal's structure and ground state.", "r²SCAN can choose the wrong magnetic order, or give one to a crystal that really has none."], "caution": "Some of these results are doubtful; see the notes after them.", "values": {"mean_surface_energy_J_per_m2": 0.62, "ionisation_energy_eV": [5.84, 5.69], "electron_affinity_eV": [4.25, 4.1], "ionisation_energy_hse06_eV": [6.31, 6.13], "electron_affinity_hse06_eV": [3.95, 3.77], "filled_surface_states_above_valence_top_eV": 0.19, "mean_tensile_surface_stress_averaged_over_directions_N_per_m": 1.3, "outer_atoms_move_out_from_slab_middle_A": [{"Mn": -1.41}, {"Mn": -1.61}], "moment_within_spheres_of_topmost_atoms_μB": [{"Mn": 4.24}, {"Mn": 4.31}], "their_moment_within_spheres_in_the_crystal_μB": [{"Mn": 4.22}, {"Mn": 4.22}]}, "structure": {"origin_choice": 2, "cell": {"a": 10.605}, "sites": [["Mn", "8a", 0.125, 0.125, 0.125], ["Sc", "16d", 0.5, 0.5, 0.5], ["S", "32e", 0.2566, 0.2566, 0.2566]], "relaxed_in": "r²SCAN", "starting_structure": "a measured one from the Crystallography Open Database", "slab": {"atoms": 112, "thickness_A": 21.2, "surface_cell": {"a": 7.5, "b": 15.0, "gamma": 90.0}}}, "ground_state": {"method": "r²SCAN", "program": "dft", "energy_above_hull_meV_per_atom": 0, "magnetic_order": "antiferromagnetic"}, "notes_on_the_results": {"notes": ["Relaxing forms new Mn–S bonds of 2.44 Å in place of severed ones.", "It moves Mn atoms by up to 2.5 Å, so the values are of a face that has rearranged, and may no longer end as it was cut.", "The surface stress isn't converged with thickness: a thinner slab gives 1.5 N/m.", "The remaining notes are on the crystal's structure and ground state.", "Without a U, the gap in r²SCAN of a compound with moments on an open d shell can be several times too narrow."]}, "run_times": {"this_property": ["The learned potential PET-OMat, first guess at the structure, which DFT may not use (28 atoms): 8 s on 4 vCPUs (Intel Xeon).", "The learned potential PET-OMat, screening and relaxations of candidate slabs, 4 runs: from 79 s (at most 96 atoms, 1 face) to 3.6 min (at most 200 atoms, 3 faces) on 16 vCPUs, summing to 9.9 min.", "r²SCAN single point, 13 runs (spin-polarised): from 11 s (28 atoms, 24 k-points) to 6.3 min (112 atoms, 32 k-points, cell with vacuum) on 16 vCPUs (AMD EPYC), summing to 21 min.", "r²SCAN single point (56 atoms, 18 k-points, spin-polarised): 73 s on 4 vCPUs (Intel Xeon 6975P-C).", "r²SCAN single point (56 atoms, 6 k-points, spin-polarised, cell with vacuum): 4 s on one H100 GPU.", "r²SCAN relaxation in a fixed cell (56 atoms, 6 k-points, spin-polarised, cell with vacuum, 6 steps): 95 s on 16 vCPUs (AMD EPYC).", "r²SCAN relaxation in a fixed cell, 5 runs (6 k-points, spin-polarised, cell with vacuum): from 1.7 min (56 atoms, 6 steps) to 3.9 min (84 atoms, 7 steps) on 16 vCPUs (AMD EPYC), summing to 14 min.", "r²SCAN single point with band energies, 3 runs (6 k-points, spin-polarised, cell with vacuum): from 3.5 min (84 atoms, bands at 14 k-points) to 7.1 min (112 atoms, bands at 17 k-points) on 16 vCPUs (AMD EPYC), summing to 14 min.", "r²SCAN single point with band energies (28 atoms, 18 k-points, bands at 1 k-point, spin-polarised): 24 s on 4 vCPUs (AMD EPYC).", "HSE06 single point (28 atoms, 18 k-points, spin-polarised): 33 s on 32 vCPUs (AMD EPYC).", "HSE06 single point, 3 runs (56 atoms, spin-polarised, cell with vacuum): from 1.9 min (2 k-points) to 3.2 min (4 k-points) on 16 vCPUs (AMD EPYC), summing to 7.6 min.", "Together these used 19 vCPU-hours and 4 s of an H100.", "These runs were for 3 cuts of its faces together."]}}